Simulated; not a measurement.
{"formula": "Mn3O4", "space_group": "Pbcm", "property": "effective masses", "method": {"name": "r²SCAN+U without spin–orbit coupling or phonons, as the bare bands' conductivity masses, averaged over each edge's carriers at 300 K", "program": "The DFT code and BoltzTraP2 26.3.1"}, "notes": ["A carrier's mass is the harmonic mean over directions.", "The distance to the next band is the least at one k-point, among the states within 0.1 eV of the edge.", "The moments are held in their order, which a real crystal may have lost at 300 K. Another order, even of nearly the same energy, can halve or double a heavy mass.", "These masses can depend strongly on the U, and with the same U two codes differed by a quarter in one of our tests. Real carriers in such a crystal may hop as small polarons, which are left out.", "The remaining notes are on the crystal's structure and ground state.", "The measured crystal that matches it was made under high pressure, and may be only metastable at normal pressure.", "A real form can lie above another if it is made at high pressure or temperature. DFT can also misrank two forms, as r²SCAN puts rutile above anatase, and hcp Co above bcc.", "In our tests on oxides of divalent Mn or Ni, the gap in r²SCAN with a U was mostly too narrow, by up to 1.8 eV.", "r²SCAN+U can choose the wrong magnetic order, or give one to a crystal that really has none."], "caution": "Some of these results are doubtful; see the notes after them.", "structure": {"cell": {"a": 3.026, "b": 9.818, "c": 9.613}, "sites": [["Mn", "4d", 0.1918, 0.1437, 0.25], ["Mn", "8e", 0.2952, 0.6156, 0.5694], ["O", "4c", 0.125, 0.25, 0], ["O", "4d", 0.3049, 0.7989, 0.25], ["O", "8e", 0.2966, 0.5297, 0.1117]], "relaxed_in": "r²SCAN+U (U = 1.7 eV on Mn)", "starting_structure": "a measured one from the Crystallography Open Database"}, "values": {"electron_mass_mₑ": 2.0, "electron_masses_by_direction_mₑ": {"along c": 0.87, "along b": 4.9, "along a": 7.3}, "electron_density_of_states_mass_mₑ": 4.4, "effective_density_of_conduction_states_at_300_K_per_cm3": 2.3e+20, "distance_to_the_next_conduction_band_of_its_spin_eV": 0.0, "hole_mass_mₑ": 5.6, "hole_masses_by_direction_mₑ": {"along a": 2.7, "along b": 6.9, "along c": 47}, "hole_density_of_states_mass_mₑ": 12, "effective_density_of_valence_states_at_300_K_per_cm3": 1e+21, "distance_to_the_next_valence_band_of_its_spin_eV": 0.0}, "ground_state": {"method": "r²SCAN+U", "program": "dft", "energy_above_hull_meV_per_atom": 42, "magnetic_order": "antiferromagnetic"}, "notes_on_the_results": {"notes": ["Two bands of one spin meet at the conduction bottom.", "The gap of these bands, 1.25 eV, is well under HSE06's, 2.53, but HSE06 can overstate the gaps of such compounds, so either may be the nearer.", "The magnetic cell is twice as large as the crystal's primitive cell. That folds the bands, so the next band can be the same one, brought from another wavevector.", "The remaining notes are on the crystal's structure and ground state.", "The crystal lies 42 meV per atom above another structure of this formula, a measured one (COD 9001963) in space group I4_1/amd."], "on_the_method": {"known_error": "We have no test on magnets or on bands as narrow as its holes', whose masses depend strongly on the functional and the U, and whose real carriers often hop as small polarons."}}, "run_times": {"this_property": ["r²SCAN+U single point with band energies, 9 runs (56 atoms, 72 k-points, spin-polarised): from 33 s (bands at 1 k-point) to 11 min (bands at 160 k-points) on 16 vCPUs (AMD EPYC), summing to 32 min.", "BoltzTraP2, band interpolation and Boltzmann transport (56 atoms, 24 bands, 390 irreducible k-points): 8 s on 4 vCPUs (AMD EPYC).", "Together these used 8.6 vCPU-hours."]}}